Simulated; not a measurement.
{"formula": "Cu3NbSe3S", "space_group": "R3m", "property": "electronic permittivity and Born charges", "method": {"name": "HSE06 perturbation theory, with the ions held, on the structure from r²SCAN", "program": "dft", "known_error": "In our tests of HSE06 on 19 crystals without moments, the electronic permittivity was typically 2% from the measured one, and at worst 35% too low."}, "notes": ["The indices and the reflectance, at normal incidence, hold well below the gap and above the vibrations, and the polarisability is by Clausius and Mossotti's relation. A single permittivity is a mean over directions, and the single index and the reflectance follow from the mean electronic permittivity. The principal indices are listed lowest first, and the birefringence is their spread.", "Tensors have x along a and y in the plane of a and b, and a Born tensor is that of the atom at its site's listed position, with a row for each direction of the field.", "The structure's stability wasn't tested in HSE06.", "The remaining notes are on the crystal's structure and ground state.", "r²SCAN puts Cu's and Ag's filled d levels too high, so such a compound's gap is typically 0.6 to 1.1 eV too narrow, and can close."], "structure": {"cell": {"a": 7.883, "c": 9.884}, "sites": [["Cu", "9b", 0.1635, 0.8365, 0], ["Nb", "3a", 0, 0, 0.1702], ["Se", "9b", 0.1693, 0.8307, 0.2502], ["S", "3a", 0, 0, 0.9359]], "relaxed_in": "r²SCAN", "starting_structure": "a calculated one from the Open Quantum Materials Database"}, "values": {"electronic_permittivity": 6.07, "refractive_index": 2.46, "principal_refractive_indices": [2.442, 2.475, 2.475], "birefringence": 0.033, "reflectance_below_the_gap": 0.179, "electronic_polarisability_Å3_per_formula_unit": 26.6, "electronic_permittivity_tensor": [[6.13, 0, 0], [0, 6.13, 0], [0, 0, 5.97]], "born_charges_e": [{"site": "Cu", "mean": 0.29, "tensor": [[0.21, 0.09, 0.04], [0.09, 0.32, -0.03], [0.09, -0.05, 0.33]]}, {"site": "Nb", "mean": 2.03, "tensor": [[1.99, 0, 0], [0, 1.99, 0], [0, 0, 2.12]]}, {"site": "Se", "mean": -0.7, "tensor": [[-1.17, 0.56, -0.37], [0.56, -0.52, 0.21], [-0.36, 0.21, -0.42]]}, {"site": "S", "mean": -0.79, "tensor": [[-0.25, 0, 0], [0, -0.25, 0], [0, 0, -1.87]]}]}, "ground_state": {"method": "r²SCAN", "program": "dft", "energy_above_hull_meV_per_atom": 0, "magnetic_order": "none"}, "run_times": {"this_property": ["HSE06 single point (8 atoms, 32 k-points): 22 s on 16 vCPUs (AMD EPYC).", "HSE06 DFPT permittivity and Born charges with their ground state (8 atoms, 32 k-points, further k-points of its own for the field's response): 90 s on 16 vCPUs (AMD EPYC).", "Together these used 30 vCPU-minutes."]}}